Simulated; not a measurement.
{"material": "LaSi₂ on ZnSe(110)", "family": "semiconductors under one contact", "design": {"semiconductor": "ZnSe", "face": "(110)", "contact": "LaSi2"}, "name": "LaSi₂ on ZnSe(110)", "semiconductor": "ZnSe", "semiconductor_face": "(110)", "contact": "LaSi2", "contact_structure": "ThSi₂ type", "contact_space_group": "I4_1/amd", "spin": "none, so any magnetic order is left out", "terminating_element": null, "segregated_element": null, "method": "Periodic cells of alternating semiconductor and contact, each with two interfaces and its own orientation of the contact, which takes the strain. The learned potential PET-MAD chose each cell's endings and arrangement. Our DFT code then relaxed all but the semiconductor's middle in r²SCAN (PAW, 480 eV). A barrier joins r²SCAN's Fermi level to the bulk's HSE06 band edges through the electrostatic potential in that middle, with spin–orbit coupling in the valence edge. It and the interface energy are means of the cell's two interfaces. The interface energy is against the bulk semiconductor and the strained contact, whose strain energy is the learned potential's, at the chemical potentials given, which are in the middle of any range that is left free, and against the pure element for any added atoms. That with no reservoir has each cell at the potentials that favour it least, of those that the two crystals allow. A relaxation has settled once its forces are under 0.12 eV/Å and the next step promises under 0.03 eV, or once they are under 0.35 eV/Å and two steps have gained under 0.03 eV.", "check_against_measurements": {"summary": "The calculated electron barriers were compared with 84 published values, for cleanly laid metals and a few silicides on 16 semiconductors, and their difference between two semiconductors under one contact was 0.42 eV off (root mean square), or 0.38 eV without two partly finished cases. Diamond, SiC, GaN and ZnO were then set aside, as their barriers had been 0.6 to 1.2 eV off in separate checks of changing the contact, and on the other eleven it was 0.30 eV off, against 0.58 eV for predicting none, with barriers that were 0.16 eV too low on average, and nearly 0.4 eV on ZnS, ZnTe and CdTe. The difference between two contacts on one III–V crystal was worse than predicting none, and so was that between two nitrides or other such compounds on Si or Ge. On Ge, counting a later comparison, six of the seven contacts that were calculated under 0.35 eV measure 0.49 to 0.60. The ordered alloys, InAs, GaSb, AlSb, AlP, BP, BAs, BeTe, CdSe, the polar faces of CdS, compound contacts on any of these but Si and Ge, hole barriers, interface energies and the effect of changing the face are unchecked.", "properties": {"electron barrier": {"bar": "missed, with an error in a change of 0.42 eV, against a bar of 0.40 and 1.50 for predicting no change, once two partly finished cases are counted", "least_change_taken_as_resolved": "0.45 eV"}}, "failed": {"a barrier's change between two contacts on one III–V crystal": "an error in a change of 0.22 eV, against a bar of 0.40 and 0.17 for predicting no change", "a barrier's change between two nitrides or other such compounds on Si or Ge": "an error in a change of 0.36 eV, against a bar of 0.40 and 0.26 for predicting no change"}}, "notes": ["every interface is clean and at 0 K; the search lets the outer 3 to 4 Å of each crystal mix, which for a reactive metal can take up most or all of the contact, as that may be only 11 Å thick", "the search is short and can miss the lowest arrangement, and the barriers have no image lowering or band bending", "the k-mesh is shifted to leave out the zone's centre, so states at a band's very edge aren't sampled; a negative barrier means that the Fermi level lies in the band, and its size is rough", "VASP supplied the band edges' small steps from the k-mesh to the true extrema, and the spin–orbit shift"], "caution": "Some of these results are doubtful; see the notes after them.", "electron_barrier_eV": 1.07, "hole_barrier_eV": 1.22, "hse06_band_gap_eV": 2.29, "interface_energy_J_per_m2": -0.29, "interface_energy_with_no_reservoir_J_per_m2": 0.59, "values_are": "means over the cells", "cells_without_a_result": 0, "barrier_standard_error_eV": 0.14, "barrier_standard_error_is": "from the 0.14 eV by which such a contact's cells usually scatter", "chemical_potentials_against_the_elements_eV": {"Zn": -0.85, "Se": -0.85, "La": -1.06, "Si": -0.53}, "cells": [{"contact_face": "(001)", "contact_strains_percent": [2.4, -3.5], "area_angstrom2": 113.5, "formula": "La37Se65Si60Zn59", "electron_barrier_eV": 1.07, "hole_barrier_eV": 1.22, "interface_energy_J_per_m2": -0.29, "rough_electron_barriers_at_the_semiconductors_upper_and_lower_faces_from_the_field_in_its_middle_eV": [1.01, 1.13], "k_mesh": [4, 2, 1], "largest_force_eV_per_angstrom": 0.108, "relaxation_settled": true, "thickest_mixed_layer_angstrom": 0.4, "contact_atoms": 97, "contact_atoms_over_3.6_angstrom_from_the_semiconductors": 77, "structure_from_the_learned_potential": {"lattice_angstrom": [[-8.015, 5.667, 0.0], [-4.007, -11.334, 0.0], [1.386, 4.46, 45.573]], "species": ["Si", "Si", "Si", "Si", "Si", "Si", "Si", "Si", "Si", "Si", "Si", "Si", "La", "La", "La", "La", "La", "La", "Zn", "Se", "Se", "Se", "Se", "Se", "Zn", "Se", "Se", "Se", "Se", "Se", "Zn", "Zn", "Zn", "Zn", "Zn", "Zn", "Zn", "Zn", "Zn", "Zn", "Se", "Se", "Se", "Se", "Se", "Se", "Se", "Se", "Se", "Se", "Zn", "Zn", "Zn", "Zn", "Zn", "Se", "Se", "Se", "Se", "Se", "Zn", "Zn", "Zn", "Zn", "Zn", "Se", "Se", "Se", "Se", "Se", "Zn", "Zn", "Zn", "Zn", "Zn", "Se", "Se", "Se", "Se", "Se", "Zn", "Zn", "Zn", "Zn", "Zn", "Se", "Se", "Se", "Se", "Se", "Zn", "Zn", "Zn", "Zn", "Zn", "Se", "Se", "Se", "Se", "Se", "Zn", "Zn", "Zn", "Zn", "Zn", "Se", "Se", "Se", "Se", "Se", "Zn", "Zn", "Zn", "Zn", "Zn", "Se", "Zn", "Se", "Se", "Se", "Se", "Zn", "Zn", "Zn", "Zn", "Se", "Zn", "Zn", "Zn", "Zn", "Se", "Zn", "Se", "Se", "Se", "Zn", "Se", "Se", "Se", "La", "Se", "Se", "Zn", "La", "La", "La", "La", "La", "La", "Si", "Si", "Si", "Si", "Si", "Si", "Si", "Si", "Si", "Si", "Si", "Si", "La", "La", "La", "La", "La", "La", "Si", "Si", "Si", "Si", "Si", "Si", "Si", "Si", "Si", "Si", "Si", "Si", "La", "La", "La", "La", "La", "La", "Si", "Si", "Si", "Si", "Si", "Si", "Si", "Si", "Si", "Si", "Si", "Si", "La", "La", "La", "La", "La", "La", "Si", "Si", "Si", "Si", "Si", "Si", "Si", "Si", "Si", "Si", "Si", "Si", "La", "La", "La", "La", "La", "La"], "cartesian_positions_angstrom": [[-6.692, 2.536, -16.295], [-2.634, -4.982, -16.237], [-8.678, -3.024, -16.229], [-4.55, -1.21, -16.166], [-4.487, -10.616, -16.086], [-6.757, -6.834, -16.076], [-7.579, 4.397, -15.074], [-9.686, -1.168, -15.082], [-5.68, 0.702, -15.055], [-7.8, -4.811, -14.916], [-3.523, -3.19, -14.94], [-5.6, -8.832, -14.817], [-4.835, 3.462, -13.963], [-2.497, -0.347, -13.867], [-4.871, -5.86, -13.861], [-6.508, -2.102, -13.859], [-8.549, 1.519, -13.814], [-10.483, -3.634, -13.424], [-5.754, -8.599, -12.12], [-8.338, -0.955, -12.061], [-8.389, 4.187, -11.997], [-7.274, -6.715, -11.978], [-4.366, -1.346, -11.836], [-3.705, -7.323, -11.677], [-2.402, -2.47, -11.178], [-6.051, 1.669, -10.211], [-9.981, -4.386, -10.243], [-5.978, -4.115, -10.128], [-2.014, 1.357, -10.092], [-2.06, -4.338, -9.831], [-7.85, 0.078, -9.933], [-7.991, 5.605, -9.942], [-4.196, 0.195, -9.906], [-7.879, -5.573, -9.833], [-4.153, -5.642, -9.812], [-9.998, -2.946, -8.163], [-6.014, 2.796, -8.058], [-5.994, -2.851, -8.052], [-6.015, -8.534, -8.036], [-2.042, -2.779, -7.934], [-8.022, -1.437, -8.034], [-4.034, -1.355, -8.012], [-8.005, -7.119, -7.984], [-3.994, -7.172, -7.956], [-8.019, 4.228, -7.968], [-6.011, -4.25, -6.011], [-6.011, 1.417, -6.011], [-2.004, -4.25, -6.011], [-6.011, -9.918, -6.011], [-10.018, -4.25, -6.011], [-4.007, 0.0, -6.011], [-8.014, -5.667, -6.011], [0.0, 0.0, -6.011], [-4.007, -5.667, -6.011], [-8.014, 0.0, -6.011], [-4.007, -1.417, -4.007], [-8.014, -7.084, -4.007], [-8.014, 4.25, -4.007], [-4.007, -7.084, -4.007], [-8.014, -1.417, -4.007], [-6.011, -8.501, -4.007], [-6.011, -2.834, -4.007], [-10.018, -2.834, -4.007], [-2.004, -2.834, -4.007], [-6.011, 2.834, -4.007], [-6.011, -9.918, -2.004], [-6.011, -4.25, -2.004], [-10.018, -4.25, -2.004], [-2.004, -4.25, -2.004], [-6.011, 1.417, -2.004], [-4.007, -5.667, -2.004], [-4.007, 0.0, -2.004], [-8.014, 0.0, -2.004], [-4.007, -11.334, -2.004], [-8.014, -5.667, -2.004], [-4.007, -7.084, 0.0], [-4.007, -1.417, 0.0], [-8.014, -1.417, 0.0], [-8.014, 4.25, 0.0], [-8.014, -7.084, 0.0], [-2.004, -2.834, 0.0], [-6.011, -8.501, 0.0], [-6.011, 2.834, 0.0], [-10.018, -2.834, 0.0], [-6.011, -2.834, 0.0], [-2.004, -4.25, 2.004], [-6.011, -9.918, 2.004], [-6.011, 1.417, 2.004], [-10.018, -4.25, 2.004], [-6.011, -4.25, 2.004], [-4.007, -11.334, 2.004], [-4.007, -5.667, 2.004], [-8.014, -5.667, 2.004], [-8.014, 0.0, 2.004], [-4.007, 0.0, 2.004], [-8.014, 4.25, 4.007], [-4.007, -7.084, 4.007], [-8.014, -7.084, 4.007], [-8.014, -1.417, 4.007], [-4.007, -1.417, 4.007], [-10.018, -2.834, 4.007], [-2.004, -2.834, 4.007], [-6.011, -2.834, 4.007], [-6.011, 2.834, 4.007], [-6.011, -8.501, 4.007], [-10.018, -4.25, 6.011], [-2.004, -4.25, 6.011], [-6.011, -4.25, 6.011], [-6.011, 1.417, 6.011], [-6.011, -9.918, 6.011], [-8.014, 0.0, 6.011], [-4.007, -11.334, 6.011], [-4.007, 0.0, 6.011], [-8.014, -5.667, 6.011], [-4.007, -5.667, 6.011], [-8.013, -7.218, 7.893], [-9.982, -2.601, 7.789], [-7.939, -1.358, 8.023], [-4.01, -1.455, 8.048], [-4.021, -7.009, 8.07], [-8.057, 4.204, 8.086], [-5.954, -8.494, 7.94], [-5.998, -2.892, 8.085], [-6.057, 2.723, 8.12], [-2.029, -2.944, 8.158], [-9.965, -4.33, 9.48], [-7.908, -5.72, 9.7], [-7.964, 0.219, 9.896], [-8.023, 5.784, 9.957], [-4.174, -0.009, 10.001], [-2.104, 1.42, 9.929], [-3.968, -5.586, 10.096], [-6.059, -4.221, 10.224], [-5.986, 1.551, 10.258], [-1.994, -4.212, 10.3], [-6.103, -8.083, 11.406], [-7.743, -1.304, 11.936], [-8.033, -6.795, 12.112], [-3.652, -1.334, 12.131], [-9.057, -3.971, 12.082], [-4.109, -7.092, 12.196], [-11.651, -5.579, 12.399], [-5.698, -2.343, 12.886], [-2.355, -3.212, 14.243], [-6.061, -5.507, 14.294], [-6.202, 4.194, 14.388], [-4.278, 0.423, 14.459], [-4.235, -9.12, 14.478], [-8.294, -1.335, 14.716], [-5.29, -2.474, 15.39], [-9.225, -4.281, 15.385], [-7.299, 1.471, 15.458], [-7.174, -8.189, 15.469], [-1.326, -0.553, 15.536], [-3.206, -6.141, 15.521], [-8.183, -6.2, 16.594], [-4.227, -4.309, 16.64], [-8.312, 3.271, 16.692], [-6.227, -0.454, 16.69], [-10.318, -2.428, 16.719], [-2.247, 1.32, 16.753], [-5.24, -7.136, 17.833], [-11.257, -5.26, 17.829], [-5.239, 2.334, 17.836], [-3.299, -1.48, 17.843], [-9.272, 0.45, 17.871], [-7.232, -3.363, 17.801], [-4.279, -4.285, 19.02], [-10.257, -2.421, 19.068], [-8.247, -6.177, 18.987], [-2.26, 1.36, 19.093], [-8.279, 3.266, 19.058], [-6.259, -0.514, 19.051], [-6.264, -5.246, 20.106], [-4.244, -9.032, 20.126], [-6.246, 4.207, 20.107], [-4.278, 0.428, 20.134], [-2.278, -3.348, 20.126], [-8.253, -1.472, 20.128], [-5.261, -2.411, 21.318], [-3.262, -6.178, 21.317], [-9.248, -4.306, 21.31], [-7.267, -8.063, 21.314], [-1.254, -0.524, 21.329], [-7.274, 1.378, 21.322], [-6.249, -5.235, 22.462], [-4.254, -9.014, 22.468], [-6.257, 4.202, 22.459], [-4.263, 0.424, 22.475], [-2.27, -3.354, 22.477], [-8.268, -1.465, 22.476], [-7.26, -3.355, 23.609], [-5.259, -7.124, 23.61], [-11.26, -5.237, 23.594], [-5.264, 2.311, 23.609], [-3.267, -1.464, 23.621], [-9.275, 0.428, 23.612], [-8.248, -6.198, 24.745], [-2.259, 1.38, 24.756], [-8.278, 3.265, 24.752], [-6.27, -0.518, 24.771], [-4.268, -4.289, 24.786], [-10.28, -2.39, 24.768], [-7.238, -3.348, 25.958], [-5.243, -7.124, 25.965], [-11.277, -5.234, 25.932], [-5.247, 2.305, 25.958], [-3.293, -1.449, 25.972], [-9.316, 0.441, 25.962], [-9.251, -4.307, 26.953], [-7.247, -8.071, 27.039], [-1.269, -0.507, 26.991], [-7.304, 1.38, 26.995], [-5.271, -2.4, 27.101], [-3.274, -6.161, 27.098], [-8.265, -1.436, 28.247], [-6.226, -5.236, 28.279], [-4.218, -9.009, 28.253], [-6.265, 4.201, 28.204], [-4.283, 0.44, 28.268], [-2.312, -3.339, 28.279]]}, "structure_relaxed_in_r2scan": {"lattice_angstrom": [[-8.015, 5.667, 0.0], [-4.007, -11.334, 0.0], [1.406, 4.441, 45.594]], "species": ["Si", "Si", "Si", "Si", "Si", "Si", "Si", "Si", "Si", "Si", "Si", "Si", "La", "La", "La", "La", "La", "La", "Zn", "Se", "Se", "Se", "Se", "Se", "Zn", "Se", "Se", "Se", "Se", "Se", "Zn", "Zn", "Zn", "Zn", "Zn", "Zn", "Zn", "Zn", "Zn", "Zn", "Se", "Se", "Se", "Se", "Se", "Se", "Se", "Se", "Se", "Se", "Zn", "Zn", "Zn", "Zn", "Zn", "Se", "Se", "Se", "Se", "Se", "Zn", "Zn", "Zn", "Zn", "Zn", "Se", "Se", "Se", "Se", "Se", "Zn", "Zn", "Zn", "Zn", "Zn", "Se", "Se", "Se", "Se", "Se", "Zn", "Zn", "Zn", "Zn", "Zn", "Se", "Se", "Se", "Se", "Se", "Zn", "Zn", "Zn", "Zn", "Zn", "Se", "Se", "Se", "Se", "Se", "Zn", "Zn", "Zn", "Zn", "Zn", "Se", "Se", "Se", "Se", "Se", "Zn", "Zn", "Zn", "Zn", "Zn", "Se", "Zn", "Se", "Se", "Se", "Se", "Zn", "Zn", "Zn", "Zn", "Se", "Zn", "Zn", "Zn", "Zn", "Se", "Zn", "Se", "Se", "Se", "Zn", "Se", "Se", "Se", "La", "Se", "Se", "Zn", "La", "La", "La", "La", "La", "La", "Si", "Si", "Si", "Si", "Si", "Si", "Si", "Si", "Si", "Si", "Si", "Si", "La", "La", "La", "La", "La", "La", "Si", "Si", "Si", "Si", "Si", "Si", "Si", "Si", "Si", "Si", "Si", "Si", "La", "La", "La", "La", "La", "La", "Si", "Si", "Si", "Si", "Si", "Si", "Si", "Si", "Si", "Si", "Si", "Si", "La", "La", "La", "La", "La", "La", "Si", "Si", "Si", "Si", "Si", "Si", "Si", "Si", "Si", "Si", "Si", "Si", "La", "La", "La", "La", "La", "La"], "cartesian_positions_angstrom": [[-6.711, 2.567, -16.291], [-2.64, -4.99, -16.248], [-8.694, -3.015, -16.243], [-4.594, -1.198, -16.199], [-4.531, -10.61, -16.154], [-6.737, -6.821, -16.157], [-7.586, 4.465, -15.095], [-9.692, -1.163, -15.082], [-5.676, 0.709, -15.075], [-7.795, -4.817, -14.993], [-3.534, -3.173, -14.993], [-5.608, -8.816, -14.884], [-4.78, 3.507, -14.041], [-2.548, -0.327, -13.899], [-4.856, -5.866, -13.899], [-6.5, -2.109, -13.863], [-8.538, 1.532, -13.842], [-10.584, -3.757, -13.573], [-5.729, -8.518, -11.964], [-8.303, -0.882, -12.081], [-8.398, 4.182, -12.022], [-7.284, -6.691, -11.972], [-4.373, -1.351, -11.819], [-3.636, -7.335, -11.73], [-2.394, -2.435, -11.137], [-6.033, 1.691, -10.182], [-9.981, -4.382, -10.25], [-5.974, -4.128, -10.113], [-2.006, 1.332, -10.062], [-2.065, -4.341, -9.831], [-7.832, 0.101, -9.934], [-7.966, 5.593, -9.956], [-4.212, 0.186, -9.9], [-7.893, -5.571, -9.835], [-4.152, -5.668, -9.844], [-9.993, -2.949, -8.177], [-6.009, 2.803, -8.046], [-5.993, -2.852, -8.055], [-6.014, -8.527, -8.034], [-2.043, -2.784, -7.935], [-8.017, -1.436, -8.035], [-4.03, -1.363, -7.998], [-8.002, -7.114, -7.976], [-3.99, -7.176, -7.961], [-8.02, 4.225, -7.965], [-6.011, -4.25, -6.011], [-6.011, 1.417, -6.011], [-2.004, -4.25, -6.011], [-6.011, -9.918, -6.011], [-10.018, -4.25, -6.011], [-4.007, 0.0, -6.011], [-8.014, -5.667, -6.011], [0.0, 0.0, -6.011], [-4.007, -5.667, -6.011], [-8.014, 0.0, -6.011], [-4.007, -1.417, -4.007], [-8.014, -7.084, -4.007], [-8.014, 4.25, -4.007], [-4.007, -7.084, -4.007], [-8.014, -1.417, -4.007], [-6.011, -8.501, -4.007], [-6.011, -2.834, -4.007], [-10.018, -2.834, -4.007], [-2.004, -2.834, -4.007], [-6.011, 2.834, -4.007], [-6.011, -9.918, -2.004], [-6.011, -4.25, -2.004], [-10.018, -4.25, -2.004], [-2.004, -4.25, -2.004], [-6.011, 1.417, -2.004], [-4.007, -5.667, -2.004], [-4.007, 0.0, -2.004], [-8.014, 0.0, -2.004], [-4.007, -11.334, -2.004], [-8.014, -5.667, -2.004], [-4.007, -7.084, 0.0], [-4.007, -1.417, 0.0], [-8.014, -1.417, 0.0], [-8.014, 4.25, 0.0], [-8.014, -7.084, 0.0], [-2.004, -2.834, 0.0], [-6.011, -8.501, 0.0], [-6.011, 2.834, 0.0], [-10.018, -2.834, 0.0], [-6.011, -2.834, 0.0], [-2.004, -4.25, 2.004], [-6.011, -9.918, 2.004], [-6.011, 1.417, 2.004], [-10.018, -4.25, 2.004], [-6.011, -4.25, 2.004], [-4.007, -11.334, 2.004], [-4.007, -5.667, 2.004], [-8.014, -5.667, 2.004], [-8.014, 0.0, 2.004], [-4.007, 0.0, 2.004], [-8.014, 4.25, 4.007], [-4.007, -7.084, 4.007], [-8.014, -7.084, 4.007], [-8.014, -1.417, 4.007], [-4.007, -1.417, 4.007], [-10.018, -2.834, 4.007], [-2.004, -2.834, 4.007], [-6.011, -2.834, 4.007], [-6.011, 2.834, 4.007], [-6.011, -8.501, 4.007], [-10.018, -4.25, 6.011], [-2.004, -4.25, 6.011], [-6.011, -4.25, 6.011], [-6.011, 1.417, 6.011], [-6.011, -9.918, 6.011], [-8.014, 0.0, 6.011], [-4.007, -11.334, 6.011], [-4.007, 0.0, 6.011], [-8.014, -5.667, 6.011], [-4.007, -5.667, 6.011], [-8.013, -7.212, 7.895], [-9.983, -2.609, 7.809], [-7.954, -1.344, 8.006], [-4.014, -1.43, 8.04], [-4.026, -7.013, 8.072], [-8.056, 4.222, 8.09], [-5.96, -8.51, 7.96], [-6.004, -2.854, 8.054], [-6.065, 2.727, 8.12], [-2.036, -2.918, 8.146], [-9.952, -4.32, 9.506], [-7.923, -5.72, 9.712], [-8.004, 0.231, 9.898], [-8.004, 5.8, 9.982], [-4.196, -0.036, 10.046], [-2.11, 1.411, 9.96], [-3.962, -5.564, 10.098], [-6.058, -4.195, 10.14], [-6.005, 1.547, 10.232], [-2.014, -4.16, 10.259], [-6.085, -8.033, 11.382], [-7.948, -1.245, 11.868], [-8.057, -6.802, 12.072], [-3.827, -1.418, 12.142], [-9.052, -3.954, 12.139], [-4.13, -7.026, 12.232], [-11.685, -5.556, 12.447], [-5.928, -2.723, 12.544], [-2.387, -3.218, 14.254], [-6.104, -5.453, 14.347], [-6.197, 4.174, 14.407], [-4.275, 0.354, 14.476], [-4.234, -9.092, 14.512], [-8.182, -1.411, 14.686], [-5.251, -2.461, 15.451], [-9.214, -4.305, 15.444], [-7.268, 1.42, 15.535], [-7.207, -8.176, 15.539], [-1.303, -0.56, 15.569], [-3.206, -6.126, 15.561], [-8.225, -6.206, 16.655], [-4.213, -4.262, 16.694], [-8.295, 3.249, 16.707], [-6.186, -0.52, 16.764], [-10.274, -2.413, 16.741], [-2.241, 1.324, 16.769], [-5.229, -7.136, 17.866], [-11.252, -5.26, 17.852], [-5.248, 2.324, 17.884], [-3.253, -1.48, 17.91], [-9.252, 0.441, 17.898], [-7.22, -3.375, 17.855], [-4.234, -4.313, 19.077], [-10.249, -2.428, 19.103], [-8.244, -6.19, 19.051], [-2.256, 1.365, 19.122], [-8.261, 3.258, 19.081], [-6.244, -0.503, 19.12], [-6.247, -5.245, 20.129], [-4.239, -9.032, 20.143], [-6.247, 4.213, 20.126], [-4.261, 0.431, 20.167], [-2.244, -3.366, 20.15], [-8.24, -1.475, 20.146], [-5.25, -2.412, 21.354], [-3.247, -6.194, 21.357], [-9.246, -4.305, 21.345], [-7.259, -8.071, 21.355], [-1.242, -0.524, 21.351], [-7.26, 1.373, 21.359], [-6.242, -5.241, 22.46], [-4.253, -9.024, 22.473], [-6.252, 4.197, 22.46], [-4.251, 0.426, 22.491], [-2.253, -3.351, 22.48], [-8.262, -1.462, 22.474], [-7.253, -3.354, 23.618], [-5.247, -7.13, 23.63], [-11.262, -5.247, 23.607], [-5.255, 2.311, 23.629], [-3.251, -1.463, 23.634], [-9.27, 0.432, 23.628], [-8.247, -6.194, 24.736], [-2.248, 1.374, 24.752], [-8.266, 3.26, 24.743], [-6.263, -0.522, 24.759], [-4.255, -4.294, 24.759], [-10.267, -2.403, 24.751], [-7.236, -3.36, 25.949], [-5.247, -7.128, 25.963], [-11.262, -5.242, 25.93], [-5.246, 2.307, 25.958], [-3.277, -1.454, 25.967], [-9.288, 0.436, 25.953], [-9.245, -4.306, 26.962], [-7.244, -8.074, 27.027], [-1.253, -0.519, 26.991], [-7.283, 1.372, 26.995], [-5.258, -2.404, 27.059], [-3.257, -6.177, 27.057], [-8.259, -1.442, 28.207], [-6.231, -5.244, 28.253], [-4.218, -9.023, 28.229], [-6.259, 4.194, 28.197], [-4.262, 0.433, 28.246], [-2.276, -3.344, 28.24]]}}], "notes_on_the_results": {"notes": ["in cell 1 the two interfaces together are rich in the semiconductor's anions, as the search could choose among a face's endings and add atoms; a real contact with fewer to draw on could have another barrier", "a negative interface energy may mean that the two crystals gain by reacting, or may come from where a free chemical potential was put in its range. The barrier is that of the arrangements found, and another search could give a different one", "the search could add or remove atoms at the chemical potentials given, as if from a reservoir, and the interface energy includes what that gained; had the two crystals been their only source, with pure elements left over, the same cells would give 0.59 J/m², or less if those elements reacted in turn", "the calculated gap is 0.2 to 0.4 eV narrower than the measured one"]}, "run_times": ["structure search with the learned potential PET-MAD (221 atoms): 1,303 s on 16 vCPUs (AMD EPYC).", "r²SCAN relaxation in our DFT code (221 atoms): 351 s on 60 vCPUs (AMD EPYC).", "r²SCAN single point in our DFT code (221 atoms): 905 s on 60 vCPUs (AMD EPYC)."]}